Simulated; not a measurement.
{"formula": "Co2Ni6Rh", "space_group": "C2/m", "property": "plasma frequency and Fermi velocity", "method": {"name": "r²SCAN", "program": "The DFT code and BoltzTraP2 26.3.1", "known_error": "In our tests on 28 metals, its plasma frequencies missed the measured ones by 13% in the median and were mostly too high, most of all in the magnets Fe and FeSn, at 1.7 and 2.6 times the measured."}, "notes": ["BoltzTraP2 interpolated the bands from 12826 irreducible k-points. The sums over the Fermi surface are at 300 K, without spin–orbit coupling. The plasma frequency is Drude's, unscreened. All electrons are taken to have one mean free path λ, which isn't calculated. Correlations that make electrons heavier are left out.", "These are the figures of the magnetic order that is given, and can change much with that order.", "The remaining notes are on the crystal's structure and ground state.", "r²SCAN puts the magnetic metals Cr, Fe and Co too low in energy beside many of their compounds, so one that has been made can seem unstable, most of all where that element is among its competing phases.", "r²SCAN can give a metal moments that are too large, or that the real one lacks, and can choose the wrong order."], "caution": "The crystal's structure or ground state is in some doubt; see the notes after the results.", "values": {"plasma_frequency_eV": 5.58, "rms_fermi_velocity_1e5_m_per_s": 3.7, "resistivity_times_mean_free_path_1e-16_ohm_m2": 8.12, "lowest_plasma_frequency_eV": 5.38, "highest_plasma_frequency_eV": 5.86, "resistivity_times_mean_free_path_along_best_axis_1e-16_ohm_m2": 7.58, "resistivity_times_mean_free_path_along_worst_axis_1e-16_ohm_m2": 9.13, "spin_polarisation_of_current_percent": 50}, "structure": {"cell": {"a": 7.996, "b": 3.489, "c": 7.55, "beta": 109.51}, "sites": [["Co", "4i", 0.3289, 0, 0.7691], ["Ni", "4i", 0.0004, 0, 0.6632], ["Ni", "4i", 0.3331, 0, 0.1151], ["Ni", "4i", 0.3328, 0, 0.4467], ["Rh", "2a", 0, 0, 0]], "relaxed_in": "r²SCAN", "starting_structure": "a calculated one from the Alexandria database"}, "ground_state": {"method": "r²SCAN", "program": "dft", "energy_above_hull_meV_per_atom": 18, "magnetic_order": "ferromagnetic"}, "notes_on_the_results": {"notes": ["The plasma frequency is 5.86 eV at 11° from a, 5.49 at 11° from the normal to the ab plane and 5.38 along b, with a root mean square of 5.58.", "The resistivity times λ is 7.58 × 10⁻¹⁶ Ω m² along a, 7.81 along b and 9.13 normal to the ab plane, with a harmonic mean of 8.12.", "The mean plasma frequency is 4.83 eV for the majority spin and 2.80 eV for the minority spin, which add in squares. In these sums the two spins have 0.13 and 0.83 states per eV and atom, with root-mean-square velocities of 8.71 and 2.00 × 10⁵ m/s. With one relaxation time, the current's spin polarisation is 50%, in favour of the majority spin.", "The remaining notes are on the crystal's structure and ground state.", "The ground state leaves out spin–orbit coupling, which is strong on Rh, and can change or remove the moments, and with them the order and any gap."]}, "run_times": {"this_property": ["r²SCAN single point with band energies, 55 runs (9 atoms, 980 k-points, spin-polarised): from 20 s (bands at 221 k-points) to 55 s (bands at 400 k-points) on 16 vCPUs (AMD EPYC), summing to 36 min.", "BoltzTraP2, band interpolation and Boltzmann transport, 3 runs (9 atoms): from 44 s (18 bands, 221 irreducible k-points) to 68 s (19 bands, 1,593 irreducible k-points) on 4 vCPUs (Intel Xeon), summing to 2.7 min.", "BoltzTraP2, band interpolation and Boltzmann transport, 2 runs (9 atoms, 19 bands): 98 s (4,591 irreducible k-points) and 9.2 min (12,826 irreducible k-points) on 32 vCPUs.", "Together these used 16 vCPU-hours."]}}